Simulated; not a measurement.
{"subject": "AlP with Si on 6.25% of the P sites (1.5×10²¹ cm⁻³)", "series": ["Dopants on 6.25% of the P sites of AlP (1.5×10²¹ cm⁻³)", "Si on P in AlP"], "host": {"name": "AlP", "space_group": "F-43m", "conventional_vectors_ang": {"a": [5.478, 0.0, 0.0], "b": [0.0, 5.478, 0.0], "c": [0.0, 0.0, 5.478]}, "about": "Its lattice was relaxed beforehand in our DFT code, with r²SCAN.", "conduction_edge_at": "X", "valence_edge_at": "Γ"}, "cell": {"about": "One neutral dopant in a periodic cell with the undoped lattice, so the dopants form an ordered array, all of them substitutional, with no pairs, clusters or compensating defects. It doesn't show whether so much can be dissolved, or how much of it would be active in a real sample. In particular, one neutral dopant can't form a negative DX centre by taking another's electron.", "formula": "Al16P15Si", "nearest_dopants_apart_ang": 9.5, "vectors_ang": [[-5.478, 5.478, 5.478], [5.478, -5.478, 5.478], [5.478, 5.478, -5.478]]}, "structure": {"method": "r²SCAN in VASP 6.6.1 (our patched build), on a k-mesh of 3×3×3, through Γ, with our own optimiser. PBEsol first relaxed 6 starts with no symmetry in a cell of 64 atoms: the dopant on its site, with its neighbours moved out or in, with a bond broken in either of two ways, and shaken. r²SCAN then relaxed the lowest few there, each with the symmetry that it nearly had, and the best once more with no symmetry and a bond stretched. The lowest, and up to three others that might be lower at this concentration, were then relaxed in this cell. A form with less symmetry is taken only if it's lower by about 0.03 eV. In r²SCAN, a dopant whose valence differs from the replaced atom's began with a moment, and unless one is given lost it, or was lower without it. A hybrid's own relaxation, which wasn't run, might trap a carrier that this leaves free.", "site": "P site, beside 4 Al", "point_group": "-43m", "keeps_the_site's_symmetry": true, "dopant's_move_ang": 0.0, "bonds_ang": ["Al 2.416", "Al 2.416", "Al 2.416", "Al 2.416"], "the_replaced_atom's_bonds_ang": ["Al 2.372", "Al 2.372", "Al 2.372", "Al 2.372"], "atoms_near_the_dopant_ang": ["Si 0.000 0.000 0.000", "Al -1.395 1.395 1.395", "Al -1.395 -1.395 -1.394", "Al 1.395 -1.395 1.395", "Al 1.395 1.395 -1.394", "P 0.000 -2.754 2.754", "P 0.000 2.754 -2.754", "P -2.754 0.000 2.754", "P 2.754 2.754 0.000", "P 2.754 0.000 2.754", "P -2.754 2.754 0.000", "P 0.000 2.754 2.754", "P 0.000 -2.754 -2.754", "P 2.754 0.000 -2.754", "P 2.754 -2.754 0.000", "P -2.754 0.000 -2.754", "P -2.754 -2.754 0.000"]}, "lattice_strain": {"method": "r²SCAN in VASP 6.6.1 (our patched build): the doped cell's stress, less the undoped cell's and corrected for the plane waves' cutoff and the forces left on its atoms, over the host's stiffness. This is the strain that would free the cell, to first order, averaged over the dopant's orientations. It includes the free carriers' own effect. The bands below are at the undoped lattice, and the gap's further change is the undoped host's under this strain, in r²SCAN.", "known_error": "Against measured lattices, for 17 dopants in Si, Ge, diamond, GaAs, GaSb and two oxides, the median error in the strain over the dopants' density was 0.25 Å³, or 9%, with every sign right, which passed our check. In those oxides, Nb's in SrTiO₃ was 1% too large, and Sn's in In₂O₃ 37% too small. It has no layered host.", "mean_linear_strain_percent": 0.294, "linear_strain_over_the_dopants'_density_ang3": 1.93, "gap's_further_change_eV": 0.016}, "bands": {"method": "Each method is a self-consistent run in VASP 6.6.1 (our patched build) on the structure above, with a Gaussian smearing of 0.08 eV and no spin–orbit coupling. Our own script unfolds its orbitals by projecting them on the host's Bloch states. A doped cell's band edge is where most of the weight of the host's edge state has gone, so the dopant's own states may lie in the gap beyond it. Where the dopant splits degenerate states, an edge or valley is the mean of those that fold onto one k-point of the cell. Changes are from the same cell with no dopant, and an edge's own shift is against the mean potential at the cores of the host's atoms beyond the dopant's neighbours. A share on an atom is that of the weight within all the atoms' spheres. Carriers count as free where over half of their orbital (or 35%, if that gives a whole number of them) lies on the host's few states nearest the edge, or nearly all on its nearest dozen, and the edge itself holds some. Two filled orbitals that share one such state evenly count as one. The plane waves reach 330 eV, with the PAW files Al_GW, P_GW and Si_GW. Levels are from the doped cell's valence edge, and their ranges are over the k-points that were run. The dopant's own are the states with over a quarter of their weight on it, within the energies that were looked at. For these levels, an edge that isn't well defined is taken as the undoped cell's, aligned by the potential at the cores, or, in a cell with no free carriers or partly filled band, as its lowest empty level, if that is higher.", "known_error": "Which of a dopant's carriers are bound, and its own levels, weren't checked against measurements, and one dopant in a cell can't be a mixture of charge states. Mo on 6.25% of In₂O₃'s In sites has no free electrons here in HSE06, though measured Mo-doped films have 2 to 5×10²⁰ cm⁻³. In our tests on F in ZnO and Al in Si, a cutoff of 620 eV with finer grids moved the meta-GGAs' change of gap, Fermi level and mass by at most 1%. For Al in 54 atoms of Si, a finer k-mesh moved HSE06's by 3%, 1% and under 1%. The array's shape matters. For 147 dopants in two shapes of cell, scaled to one concentration, r²SCAN's change of gap differed by a median of 0.012 eV (28% of it), and for one in ten by over 0.04 eV, or more than its own size.", "HSE06, a screened hybrid": {"k_mesh": "2×2×2, shifted off Γ", "spin": "It was run without spin.", "outcome": "The dopant mixes so strongly with the host's valence band that its holes are neither clearly free nor clearly bound, so they are given no number, Fermi level or mass.", "undoped_gap_eV": 2.284, "conduction_edge": {"shift_eV": 0.053, "weight_kept_percent": 99, "on_the_dopant_percent": 2.2}, "valence_edge": {"note": "It isn't well defined, since the dopant spreads its weight over levels that lie well apart.", "split_between": [{"shift_eV": -0.424, "weight_percent": 29}, {"shift_eV": 0.425, "weight_percent": 69}]}, "valence_band_at_the_level_that_one_hole_for_each_dopant_would_reach": {"slope_over_the_undoped_band's": 1.01, "at_each_pair_of_k_points": [1.04, 1.02, 0.99], "with_only_the_seven_nearest_put_down_to_the_array": 0.97, "with_the_array's_own_slowing": 0.83, "weight_kept_percent": 53, "on_the_dopant_percent": 19.0, "mostly_in_its_shell": "p", "on_the_replaced_atom_when_undoped_percent": 5.2}, "impurity_bands_in_the_gap": [{"range_at_its_few_k_points_eV": [-0.16, 0.43], "on_the_dopant_percent": 23, "on_its_neighbours_percent": 18, "can_hold_electrons": 4}], "energies_looked_at_eV": [-0.9, 4.7], "notes": ["Its k-mesh is too coarse to give a wide band's mean level or filling, and may part one such band into several entries."]}, "r²SCAN, a meta-GGA": {"k_mesh": "6×6×6, shifted off Γ", "spin": "It was started with a moment, and lost it.", "outcome": "The dopant mixes so strongly with the host's valence band that its holes are neither clearly free nor clearly bound, so they are given no number, Fermi level or mass.", "undoped_gap_eV": 1.933, "conduction_edge": {"shift_eV": 0.068, "weight_kept_percent": 99, "on_the_dopant_percent": 2.1}, "valence_edge": {"note": "It isn't well defined, since the dopant spreads its weight over levels that lie well apart.", "split_between": [{"shift_eV": -0.393, "weight_percent": 30}, {"shift_eV": 0.4, "weight_percent": 68}]}, "valence_band_at_the_level_that_one_hole_for_each_dopant_would_reach": {"slope_over_the_undoped_band's": 1.0, "at_each_pair_of_k_points": [1.03, 1.0, 0.97], "with_only_the_seven_nearest_put_down_to_the_array": 0.95, "with_the_array's_own_slowing": 0.81, "weight_kept_percent": 52, "on_the_dopant_percent": 19.0, "mostly_in_its_shell": "p", "on_the_replaced_atom_when_undoped_percent": 5.2}, "impurity_bands_in_the_gap": [{"mean_eV": 0.19, "range_eV": [-0.05, 0.4], "filled_percent": 59, "on_the_dopant_percent": 21, "on_its_neighbours_percent": 16, "can_hold_electrons": 2}], "dopant's_own_levels": [{"shell": "p", "lies": "in the valence band", "mean_eV": -0.12, "range_eV": [-0.27, -0.03], "filled_percent": 100, "on_the_dopant_percent": 28}], "energies_looked_at_eV": [-0.9, 4.3]}, "TASK, a meta-GGA made for band gaps": {"k_mesh": "6×6×6, shifted off Γ", "spin": "It was started with a moment, and lost it.", "outcome": "The dopant mixes so strongly with the host's valence band that its holes are neither clearly free nor clearly bound, so they are given no number, Fermi level or mass.", "undoped_gap_eV": 2.491, "conduction_edge": {"shift_eV": 0.062, "weight_kept_percent": 99, "on_the_dopant_percent": 2.3}, "valence_edge": {"note": "It isn't well defined, since the dopant spreads its weight over levels that lie well apart.", "split_between": [{"shift_eV": -0.403, "weight_percent": 32}, {"shift_eV": 0.451, "weight_percent": 66}]}, "impurity_bands_in_the_gap": [{"mean_eV": 0.17, "range_eV": [-0.15, 0.45], "filled_percent": 76, "on_the_dopant_percent": 24, "on_its_neighbours_percent": 17, "can_hold_electrons": 4}], "dopant's_own_levels": [{"shell": "p", "lies": "in the valence band", "mean_eV": -0.06, "range_eV": [-0.23, 0.14], "filled_percent": 100, "on_the_dopant_percent": 29}], "energies_looked_at_eV": [-0.8, 5.0]}, "LAK, a meta-GGA made for gaps and bonding": {"k_mesh": "6×6×6, shifted off Γ", "spin": "It was started with a moment, and lost it.", "outcome": "The dopant mixes so strongly with the host's valence band that its holes are neither clearly free nor clearly bound, so they are given no number, Fermi level or mass.", "undoped_gap_eV": 2.399, "conduction_edge": {"shift_eV": 0.068, "weight_kept_percent": 99, "on_the_dopant_percent": 2.1}, "valence_edge": {"note": "It isn't well defined, since the dopant spreads its weight over levels that lie well apart.", "split_between": [{"shift_eV": -0.385, "weight_percent": 32}, {"shift_eV": 0.423, "weight_percent": 66}]}, "impurity_bands_in_the_gap": [{"mean_eV": 0.15, "range_eV": [-0.13, 0.42], "filled_percent": 76, "on_the_dopant_percent": 24, "on_its_neighbours_percent": 18, "can_hold_electrons": 4}], "dopant's_own_levels": [{"shell": "p", "lies": "in the valence band", "mean_eV": -0.08, "range_eV": [-0.21, 0.02], "filled_percent": 100, "on_the_dopant_percent": 29}], "energies_looked_at_eV": [-0.9, 4.6]}}, "run_times": ["PBEsol relaxation of a doped cell in VASP, 6 runs (64 atoms): 110 to 340 s each on 8 vCPUs (AMD EPYC, Intel Xeon).", "r²SCAN relaxation of a doped cell in VASP, 2 runs (64 atoms): 269 to 345 s each on 16 vCPUs (AMD EPYC, Intel Xeon).", "r²SCAN relaxation of a doped cell in VASP, 2 runs (64 atoms): 725 to 1,716 s each on 32 vCPUs (AMD EPYC).", "r²SCAN relaxation of a doped cell in VASP, 3 runs (32 atoms): 176 to 417 s each on 8 vCPUs (AMD EPYC, Intel Xeon).", "r²SCAN bands of the doped cell in VASP (32 atoms): 199 s on 8 vCPUs (AMD EPYC).", "r²SCAN stress of the doped cell in VASP (32 atoms): 829 s on 8 vCPUs (AMD EPYC).", "r²SCAN stress of the undoped cell in VASP (32 atoms): 349 s on 8 vCPUs (AMD EPYC).", "r²SCAN bands of the doped cell in VASP (32 atoms): 557 s on 16 vCPUs (AMD EPYC).", "r²SCAN bands of the undoped cell in VASP (32 atoms): 247 s on 8 vCPUs (Intel Xeon).", "r²SCAN bands of the undoped cell with carriers in a uniform background in VASP (32 atoms): 215 s on 8 vCPUs (Intel Xeon).", "TASK bands of the doped cell in VASP (32 atoms): 335 s on 16 vCPUs (Intel Xeon).", "TASK bands of the undoped cell in VASP (32 atoms): 361 s on 8 vCPUs (Intel Xeon).", "TASK bands of the undoped cell with carriers in a uniform background in VASP (32 atoms): 354 s on 8 vCPUs (Intel Xeon).", "LAK bands of the doped cell in VASP (32 atoms): 489 s on 16 vCPUs (AMD EPYC).", "LAK bands of the undoped cell in VASP (32 atoms): 323 s on 8 vCPUs (Intel Xeon).", "LAK bands of the undoped cell with carriers in a uniform background in VASP (32 atoms): 365 s on 8 vCPUs (Intel Xeon).", "HSE06 bands of the doped cell in VASP (32 atoms): 512 s on 16 vCPUs (Intel Xeon).", "HSE06 bands of the undoped cell in VASP (32 atoms): 409 s on 16 vCPUs (AMD EPYC).", "HSE06 bands of the undoped cell with carriers in a uniform background in VASP (32 atoms): 705 s on 16 vCPUs (Intel Xeon)."]}